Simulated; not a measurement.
{"formula": "MgAg6Au", "space_group": "P4/mmm", "property": "relaxed structure and formation energy", "method": {"name": "r²SCAN", "program": "dft", "known_error": "On alloys and other crystals with few anions or none in our tests, it missed measured formation enthalpies by 0.05 eV per atom and volumes by 1.5% on average. Its competing phases and elements may have used any of our builds. Put on one zero, their energies agreed within 0.13 meV per atom in nine of ten, but about one magnetic run in fifty ended in another state."}, "notes": ["A learned potential took the relaxation's first steps, and DFT finished it. No distortion of lower symmetry was looked for, except any that an order of spins or orbitals brings, so the crystal may be unstable against one.", "The values with spin–orbit coupling rest on a further run, with no atom moved. All the others leave it out.", "The hull is built from a list of measured and predicted phases of these elements, in the same method. Most of those were relaxed by a learned potential and then loosely by DFT, which in a few left the potential's cell as it was.", "In our tests the cohesive energies of 22 transition metals missed by 0.4 eV per atom on average, and a compound carries its elements' errors in proportion.", "The states at the Fermi level are averaged over about 0.1 eV.", "A label such as Ag1 counts that element's sites, in the structure's order.", "The formation energy is relative to hcp Mg, fcc Ag and fcc Au.", "Our list of phases has no other structure of this formula, so none was compared."], "values": {"formation_energy_eV_per_atom": -0.089, "energy_above_hull_meV_per_atom": 64, "cohesive_energy_eV_per_atom": 2.88, "band_gap_eV": 0.0, "states_at_fermi_level_per_eV_per_atom": 0.25, "unenhanced_sommerfeld_coefficient_mJ_per_K2_per_mol_of_atoms": 0.6, "density_g_per_cm3": 10.37, "volume_Å3_per_atom": 17.38, "magnetic_order": "none", "formation_energy_with_spin_orbit_eV_per_atom": -0.088, "band_gap_with_spin_orbit_eV": 0.0, "states_at_fermi_level_with_spin_orbit_per_eV_per_atom": 0.25, "dimensions_of_bonding": 3, "is_polar": false, "nearest_neighbours_Å": {"Mg–Ag": 2.89, "Ag–Ag": 2.9, "Ag–Au": 2.9}, "neighbours": {"Mg": "12 Ag (8 at 2.89 and 4 at 2.93 Å) [cuboctahedron]", "Ag1": "8 Ag at 2.90 Å, 2 Mg at 2.93 Å and 2 Au at 2.93 Å [cuboctahedron]", "Ag2": "2 Mg at 2.89 Å, 8 Ag (4 at 2.90, 2 at 2.92 and 2 at 2.95 Å) and 2 Au at 2.90 Å [cuboctahedron]", "Au": "12 Ag (8 at 2.90 and 4 at 2.93 Å) [cuboctahedron]"}, "lowest_mixture_of_other_formulas": [{"formula": "Ag", "share_of_atoms": 0.75}, {"formula": "MgAu", "space_group": "Pm-3m", "share_of_atoms": 0.25, "formation_energy_eV_per_atom": -0.61, "structure_is_from": "the Materials Project"}], "energy_above_that_mixture_meV_per_atom": 64}, "structure": {"cell": {"a": 5.862, "c": 4.046}, "sites": [["Mg", "1a", 0, 0, 0], ["Ag", "2f", 0, 0.5, 0], ["Ag", "4k", 0.2487, 0.2487, 0.5], ["Au", "1c", 0.5, 0.5, 0]], "relaxed_in": "r²SCAN", "before_relaxation": {"source": "a calculated one from the Alexandria database", "space_group": "P4/mmm", "cell": {"a": 5.997, "c": 3.996}, "sites": [["Mg", "1a", 0, 0, 0], ["Ag", "2f", 0, 0.5, 0], ["Ag", "4k", 0.2485, 0.2485, 0.5], ["Au", "1c", 0.5, 0.5, 0]]}}, "notes_on_the_results": {"notes": ["No lower state came from starting with parallel spins."]}, "run_times": {"relaxation_and_ground_state": ["The learned potential PET-MAD, first guess at the structure, which DFT may not use (8 atoms): 13 s on 4 vCPUs (AMD EPYC).", "r²SCAN single point, 5 runs (8 atoms): from 8 s (72 k-points, spin-polarised) to 17 s (648 k-points) on 4 vCPUs (AMD EPYC), summing to 56 s.", "r²SCAN relaxation (8 atoms, 300 k-points, 4 steps): 16 s on 4 vCPUs (AMD EPYC).", "r²SCAN relaxation (8 atoms, 648 k-points, 6 steps): 12 s on 16 vCPUs (AMD EPYC).", "r²SCAN single point with band energies (8 atoms, 300 k-points, bands at 163 k-points): 17 s on 4 vCPUs (AMD EPYC).", "r²SCAN single point with density of states (8 atoms, 175 k-points, 1,400-point k-mesh for the density of states): 13 s on 4 vCPUs (AMD EPYC).", "r²SCAN+SOC single point with density of states (8 atoms, 175 k-points, 1,400-point k-mesh for the density of states): 24 s on 16 vCPUs (AMD EPYC).", "Together these used 17 vCPU-minutes."]}}